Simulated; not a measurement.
{"formula": "K4Ac3PuS8", "space_group": "R-3m", "property": "effective masses", "method": {"name": "r²SCAN+rVV10 without spin–orbit coupling or phonons, as the bare bands' conductivity masses, averaged over each edge's carriers at 300 K", "program": "The DFT code and BoltzTraP2 26.3.1"}, "notes": ["A carrier's mass is the harmonic mean over directions.", "The distance to the next band is the least at one k-point, among the states within 0.1 eV of the edge.", "The masses are averaged over magnetic domains.", "A density-of-states mass is that of one band with both spins which would hold as many carriers.", "The moments are held in their order, which a real crystal may have lost at 300 K. Another order, even of nearly the same energy, can halve or double a heavy mass.", "Values are capped at 50 mₑ. A heavier mass is only rough, and the interpolation's noise can make it far too light.", "The calculated cell is nearly 4 copies of a smaller one. That folds the bands, so the next band can be the same one, brought from another wavevector.", "In reality an actinide's 5f bands are much changed by spin–orbit coupling and by correlation, which are left out, so the figures for any edge that is made of them are only a rough guide.", "The remaining notes are on the crystal's structure and ground state.", "A partly filled 5f shell has several states in r²SCAN, and a calculation can end in one that is up to 0.1 eV per atom above the lowest, with another gap and another ranking of the magnetic orders.", "r²SCAN puts the filled 5f levels of plutonium too high and the empty ones too low, so the real gap may be much wider than r²SCAN's.", "With spin–orbit coupling a gap in r²SCAN+rVV10 is usually too narrow, so it needn't be nearer the real one than the gap without.", "r²SCAN+rVV10 can choose the wrong magnetic order, or give one to a crystal that really has none."], "caution": "Some of these results are doubtful; see the notes after them.", "structure": {"cell": {"a": 8.691, "c": 21.826}, "sites": [["K", "3a", 0, 0, 0], ["K", "9e", 0.5, 0, 0], ["Ac", "9d", 0.5, 0, 0.5], ["Pu", "3b", 0, 0, 0.5], ["S", "6c", 0, 0, 0.2404], ["S", "18h", 0.1603, 0.8397, 0.5711]], "relaxed_in": "r²SCAN+rVV10", "starting_structure": "a calculated one from the Alexandria database"}, "values": {"electron_mass_mₑ": 12, "electron_masses_by_direction_mₑ": {"in the ab plane": 8.4, "along c": "over 50"}, "electron_density_of_states_mass_mₑ": 8.8, "effective_density_of_conduction_states_at_300_K_per_cm3": 6.6e+20, "distance_to_the_next_conduction_band_of_its_spin_eV": 0.0, "distance_to_the_conduction_bottom_of_the_other_spin_eV": 0.71, "hole_mass_mₑ": "over 50", "hole_masses_by_direction_mₑ": {"in the ab plane": "over 50", "along c": "over 50"}, "hole_density_of_states_mass_mₑ": 13, "effective_density_of_valence_states_at_300_K_per_cm3": 1.1e+21, "distance_to_the_next_valence_band_of_its_spin_eV": 0.11, "distance_to_the_valence_top_of_the_other_spin_eV": 1.49}, "ground_state": {"method": "r²SCAN+rVV10", "program": "dft", "energy_above_hull_meV_per_atom": 11, "magnetic_order": "ferromagnetic", "kind_of_order_is_decided_in_this_method": false}, "notes_on_the_results": {"notes": ["Electrons: 8.43 mₑ in the ab plane and 200 along c, with a harmonic mean of 12.4. Their density-of-states mass, that of one band with both spins which would hold as many carriers as all their valleys do, is 8.83 mₑ. At the edge's own wavevector, the next band of its spin lies 0.15 eV higher. Among the states within 0.1 eV of the edge, that vertical distance falls to zero. The other spin's edge lies about 0.71 eV higher.", "Holes: 250 mₑ in the ab plane and 1300 along c, with a harmonic mean of 350. Their density-of-states mass, that of one band with both spins which would hold as many carriers as all their valleys do, is 12.7 mₑ. At the edge's own wavevector, the next band of its spin lies 0.11 eV lower. Among the states within 0.1 eV of the edge, that vertical distance is no smaller. The other spin's edge lies about 1.49 eV lower.", "The gap of these bands, 0.98 eV, is well under HSE06's, 2.84, so their edges may be other states than the real ones, or have other shapes.", "The remaining notes are on the crystal's structure and ground state.", "The ground state's moments on plutonium are the spins alone, without the orbital moments that spin–orbit coupling brings. The real moments on plutonium, and their order, may be quite different, or they may vanish.", "The magnetic order is undecided, since the lowest states are too close to rank with confidence."], "on_the_method": {"known_error": "We have no test on magnets or on bands as narrow as its electrons' and holes', whose masses depend strongly on the functional, and whose real carriers often hop as small polarons."}}, "run_times": {"this_property": ["r²SCAN+rVV10 single point with band energies, 5 runs (16 atoms, 100 k-points, spin-polarised): from 76 s (bands at 37 k-points) to 4.5 min (bands at 320 k-points) on 16 vCPUs, summing to 15 min.", "BoltzTraP2, band interpolation and Boltzmann transport (16 atoms, 5 bands, 250 irreducible k-points): 3 s on 4 vCPUs (AMD EPYC).", "Together these used 4.1 vCPU-hours."]}}